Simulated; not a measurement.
{"formula": "Cs3PbMn2Cl9", "space_group": "P-3m1", "property": "magnetocrystalline anisotropy and orbital moments", "method": {"name": "r²SCAN with spin–orbit coupling, in the projected form, by second variation", "program": "dft", "known_error": "On insulators with first-row d³ or high-spin d⁵ ions in our tests, it missed the measured anisotropy by up to 0.35 meV per magnetic atom. On eight of those in the DFT code, second variation missed by up to 0.13 meV, which was half of that crystal's measured value, and gave the wrong sign for one with a tiny anisotropy. r²SCAN has no unique form for spins that can tilt. On 60 random magnets with small cells, in the DFT code but with older PAW data and coarser k-meshes, the spin–orbit part in its multicollinear form, which we trust less, differed from the projected form's by a median of 21%, and had the other sign for 6. In the projected form, second variation came within 10% of self-consistent runs for 56 of the 58 of those that had both."}, "notes": ["Spin–orbit coupling is added to the collinear state by second variation. In r²SCAN the spin moments within atomic spheres are Mn ±4.42 μB. This calculation leaves out the U, so its moments and gap differ from the ground state's. Without spin–orbit coupling, and on a rough k-mesh, the gap is about 3.4 eV.", "With so heavy an element, second variation can be a third off a self-consistent result.", "The anisotropy is for 0 K, and includes the dipolar energy. We haven't tested the orbital moments against measurements.", "The remaining notes are on the crystal's structure and ground state.", "In our tests on five chlorides and bromides, the gap in r²SCAN with a U was up to 1.5 eV too narrow.", "With spin–orbit coupling a gap in r²SCAN+U+rVV10 is usually too narrow, so it needn't be nearer the real one than the gap without.", "r²SCAN+U+rVV10 can choose the wrong magnetic order, or give one to a crystal that really has none."], "caution": "Some of these results are doubtful; see the notes after them.", "structure": {"cell": {"a": 7.417, "c": 9.146}, "sites": [["Cs", "1a", 0, 0, 0], ["Cs", "2d", "1/3", "2/3", 0.3308], ["Pb", "1b", 0, 0, 0.5], ["Mn", "2d", "1/3", "2/3", 0.8475], ["Cl", "3e", 0.5, 0, 0], ["Cl", "6i", 0.1762, 0.8238, 0.6832]], "relaxed_in": "r²SCAN+U+rVV10 (U = 1.7 eV on Mn)", "starting_structure": "a calculated one from the Alexandria database"}, "values": {"anisotropy_constant_MJ_per_m3": 0.001, "anisotropy_energy_meV_per_magnetic_atom": 0.0013, "easy_axis": "c", "direction_is_clear_of_the_known_error": false, "orbital_moments_μB": {"spins along c": {"Mn": 0.006}, "spins along a": {"Mn": 0.006}}}, "ground_state": {"method": "r²SCAN+U+rVV10", "program": "dft", "energy_above_hull_meV_per_atom": 10, "magnetic_order": "antiferromagnetic"}, "notes_on_the_results": {"notes": ["In the calculated order, spins are opposed in all of the Mn–Mn pairs at 5.11 Å. The real crystal's pattern can be another.", "The easy axis comes out as c. Spins at right angles to it, along a, cost 0.0013 meV per magnetic atom more, so K = 0.0010 MJ/m³, to within about 0.0003 from the k-points and their smearing. K is less than semilocal functionals usually miss by in an insulator, so which direction is easier isn't settled.", "In meV per magnetic atom, the energy along a less that along c is made of +0.0093 from spin–orbit coupling in second variation and −0.0080 from the dipolar fields between the atoms (without a sample's shape). Half the change in each element's spin–orbit energy is Cs −0.0001, Pb +0.0103, Mn +0.0004, Cl +0.0007. That splits what two elements cause together equally between them, and would add up to the first part if second order were exact.", "Orbital moments are means over a site's atoms, projected on orthogonalised (Löwdin) atomic orbitals, in second variation, and positive where parallel to the atom's spin.", "The dipolar part is summed over the spin density of the run without spin–orbit coupling. It leaves out each atom's field on itself, taking an atom to be all the points that lie nearest to it. With touching spheres as the atoms, it would be −0.0077 meV per magnetic atom, in place of −0.0080.", "In its projected form, r²SCAN sees the spin density only along the direction that is being tested, so a tilt of the spins away from that direction has no exchange field.", "The finest k-mesh has 144 points, with a smearing of 0.05 eV. The directions are compared by their free energies at that smearing. The PAW data and the cutoff, of 528 eV, are the defaults of the DFT code.", "The remaining notes are on the crystal's structure and ground state.", "In rougher runs, whose k-points may differ, another magnetic order lies only 1.5 meV per Mn above the one that is given, and has a gap in r²SCAN+U+rVV10 that is about 0.3 eV narrower."]}, "run_times": {"this_property": ["r²SCAN single point (15 atoms, 18 k-points, spin-polarised): 31 s on 4 vCPUs (Intel Xeon).", "NumPy and SciPy, dipolar sum over the spin density: 26 s on 4 vCPUs (Intel Xeon).", "r²SCAN single point with force-theorem magnetic anisotropy, continued from the converged state, 2 runs (15 atoms, 18 k-points, spin-polarised): 90 s and 3.3 min (144-point k-mesh for the non-self-consistent bands) on 4 vCPUs (Intel Xeon).", "Together these used 23 vCPU-minutes."]}}